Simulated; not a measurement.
{"material": "PbHf₀.₇₅Ti₀.₂₅O₃/Sr₀.₅Pb₀.₅SnO₃ on PbHf₀.₇₅Ti₀.₂₅O₃(001)", "family": "junctions of perovskite oxides", "design": {"substrate": "PbHf0.75Ti0.25O3", "face": "001", "first": "PbHf0.75Ti0.25O3", "second": "Sr0.5Pb0.5SnO3"}, "junction": "PbHf₀.₇₅Ti₀.₂₅O₃/Sr₀.₅Pb₀.₅SnO₃ on PbHf₀.₇₅Ti₀.₂₅O₃(001)", "structure": "perovskite", "substrate": "PbHf₀.₇₅Ti₀.₂₅O₃", "face": "(001)", "method": {"program": "dft", "version": "0.2.0 for most permittivities and relaxations of superlattices", "settings": "PAW at 520 eV. Each layer is relaxed in r²SCAN as a strained bulk crystal. Its band edges are those of a dielectric-dependent hybrid, which is PBE0 with its share of exact exchange set once to the inverse of the layer's electronic permittivity in r²SCAN. r²SCAN adds the shifts from a finer k-mesh and from spin–orbit coupling. The potentials at the atoms of an r²SCAN superlattice line up the two layers, whose middles are held while the interfaces relax, and the barriers are the mean of its two interfaces'."}, "check_against_measurements": {"summary": "The barrier for holes was compared with five measured junctions (Schafranek et al., 2011; Treske et al., 2015; Baniecki et al., 2017; Kim et al., 2019; Hoffmann et al., 2026), which are too few for a verdict. Two of the five are photoemission values that their authors think 0.3 and 0.4 eV too small, and two more junctions were left out since laboratories disagree. Its mean error was 0.58 eV in a value, more than the measured values' mean size of 0.34 eV, and 0.43 eV in a change between two junctions, which beats predicting no change (0.73 eV) only through one of the five. Two barriers calculated as 1.1 eV were measured as 0.16 and 0.30 eV, and one calculated as −0.54 eV as 0.15 eV. HSE06, which hadn't been chosen beforehand, did better on the same five, with 0.37 eV in a value and 0.16 eV in a change. The barrier for electrons did worse than predicting no change, with a mean error of 1.2 eV on six junctions, whose values were derived from valence offsets and gaps, or from tunnelling fits that their authors call underestimates (Kim et al., 2017 and 2019; Cho et al., 2021). Alloys and the gaps are unchecked.", "properties": {"barrier for holes": {"bar": "missed, with too few cases, an error in a change of 0.43 eV, against a bar of 0.35 and 0.73 for predicting no change, and an error in a value of 0.58 eV, against a bar of 0.17", "least_change_taken_as_resolved": "0.75 eV"}}, "failed": {"barrier for electrons": "an error in a change of 0.83 eV, against a bar of 0.13 and 0.27 for predicting no change"}}, "warnings": "An alloy is one small ordered cell, the interfaces are undoped, and the atoms don't vibrate. Whether a layer could be grown, or would relax its strain, separate or take another structure, is untested. Each bulk layer keeps a centre of inversion, so a ferroelectric is calculated unpolarised. The superlattice's free planes can polarise. In five junctions with a titanate, barring their moves in the plane changed the r²SCAN line-up by up to 0.05 eV. Relaxed in the DFT code's r²SCAN, eleven alloys' lattice constants lay from 0.1% below to 0.8% above the interpolated ones, so an alloy's strains can be out by that much. Two B cations in equal amounts are in rock-salt order, whose gap may be far from a random alloy's. The layers share an AO plane at one interface and a BO₂ plane at the other, and the barriers are the mean of the two. Those planes leave no charge even where the cations' valences differ, so any electron gas is left out.", "definitions": "The barrier for electrons is the second layer's conduction edge less the first's, and that for holes is the first's valence edge less the second's. Of the four methods, the last is the result, and the only one that the check against measurements speaks of. The substrate only sets the lattice in the plane. Strain is positive under tension, against a lattice that in an alloy is interpolated linearly between calculated ones.", "barriers_from_the_first_layer_into_the_second_eV": {"r²SCAN": {"electrons": -0.392, "holes": 0.093}, "HSE06": {"electrons": -0.726, "holes": 0.234}, "dielectric-dependent hybrid": {"electrons": -0.554, "holes": 0.437}, "that hybrid with spin–orbit coupling": {"electrons": -0.524, "holes": 0.425}}, "calculated_alignment": "staggered (type II)", "layers": [{"material": "PbHf₀.₇₅Ti₀.₂₅O₃", "is_an_ordered_model_of_an_alloy": true, "strains_along_the_cell_vectors_in_the_plane_percent": [0.0, 0.0], "principal_strains_in_the_plane_percent": [0.0, 0.0], "strain_along_the_growth_percent": 0.2, "mean_bonds_A": {"Hf–O": 2.084, "Ti–O": 1.991}, "mean_B_O_B_angles_degrees": {"in the plane": 162.1, "across the plane": 163.5}, "electronic_permittivity_r2scan": 6.19, "share_of_exact_exchange": 0.162, "orbitals_of_the_edges_r2scan": {"valence": {"O 2p": 0.764, "Pb 6s": 0.23}, "conduction": {"O 2p": 0.017, "Hf 5d": 0.179, "Ti 3d": 0.775, "Pb 6p": 0.026}}, "gap_eV": {"r²SCAN": 2.512, "HSE06": 3.388, "dielectric-dependent hybrid": 3.406, "that hybrid with spin–orbit coupling": 3.374}, "structure_before_relaxing_A": {"symbols": ["O", "O", "O", "O", "O", "O", "O", "O", "O", "O", "O", "O", "Hf", "Hf", "Hf", "Ti", "Pb", "Pb", "Pb", "Pb"], "cell": [[5.751, 0.0, 0.0], [0.0, 5.751, 0.0], [0.0, 0.0, 8.134]], "positions": [[1.293975, 1.581525, -0.203329], [4.169475, 1.293975, 0.203329], [1.581525, 4.457025, -0.203329], [4.457025, 4.169475, 0.203329], [0.28758, 0.0, 2.0335], [2.58792, 2.8755, 2.0335], [1.293975, 1.581525, 4.270329], [4.169475, 1.293975, 3.863671], [1.581525, 4.457025, 4.270329], [4.457025, 4.169475, 3.863671], [-0.28758, 0.0, 6.1005], [3.16308, 2.8755, 6.1005], [0.0, 0.0, 0.0], [2.8755, 2.8755, 0.0], [0.0, 0.0, 4.067], [2.8755, 2.8755, 4.067], [2.8755, 0.0, 2.0335], [0.0, 2.8755, 2.0335], [2.8755, 0.0, 6.1005], [0.0, 2.8755, 6.1005]]}, "structure_after_relaxing_A": {"symbols": ["O", "O", "O", "O", "O", "O", "O", "O", "O", "O", "O", "O", "Hf", "Hf", "Hf", "Ti", "Pb", "Pb", "Pb", "Pb"], "cell": [[5.751, 0.0, 0.0], [0.0, 5.751, 0.0], [0.005349, -0.024129, 8.150595]], "positions": [[1.17837, 1.680431, 7.941182], [4.048, 1.175828, 0.211026], [1.708349, 4.551044, 7.939569], [4.577979, 4.046441, 0.209413], [0.310258, 0.006513, 2.04243], [2.594475, 2.88615, 2.098539], [1.452171, 1.491765, 4.281784], [4.247033, 1.437915, 3.866961], [1.509316, 4.288956, 4.283634], [4.304178, 4.235107, 3.868811], [5.44609, -0.030642, 6.108165], [3.161873, 2.840721, 6.052056], [-0.0, 0.0, 0.0], [2.8755, 2.8755, -0.0], [0.002674, -0.012064, 4.075297], [2.878174, 2.863436, 4.075297], [2.877705, -0.03019, 2.097233], [-0.00402, 2.852731, 2.098021], [2.878644, 0.006061, 6.053362], [0.009369, 2.874141, 6.052574]]}}, {"material": "Sr₀.₅Pb₀.₅SnO₃", "is_an_ordered_model_of_an_alloy": true, "strains_along_the_cell_vectors_in_the_plane_percent": [0.17, 0.17], "principal_strains_in_the_plane_percent": [0.17, 0.17], "strain_along_the_growth_percent": -0.21, "mean_bonds_A": {"Sn–O": 2.065}, "mean_B_O_B_angles_degrees": {"in the plane": 159.3, "across the plane": 158.4}, "electronic_permittivity_r2scan": 4.73, "share_of_exact_exchange": 0.211, "orbitals_of_the_edges_r2scan": {"valence": {"O 2p": 0.751, "Sn 5p": 0.008, "Pb 6s": 0.232}, "conduction": {"O 2s": 0.147, "O 2p": 0.263, "Sn 5s": 0.53, "Sr 5s": 0.016, "Pb 6s": 0.041}}, "gap_eV": {"r²SCAN": 2.213, "HSE06": 2.896, "dielectric-dependent hybrid": 3.289, "that hybrid with spin–orbit coupling": 3.276}, "structure_before_relaxing_A": {"symbols": ["O", "O", "O", "O", "O", "O", "O", "O", "O", "O", "O", "O", "Sn", "Sn", "Sn", "Sn", "Sr", "Pb", "Sr", "Pb"], "cell": [[5.751, 0.0, 0.0], [0.0, 5.751, 0.0], [0.0, 0.0, 8.110527]], "positions": [[1.293975, 1.581525, -0.202763], [4.169475, 1.293975, 0.202763], [1.581525, 4.457025, -0.202763], [4.457025, 4.169475, 0.202763], [0.28755, 0.0, 2.027632], [2.58795, 2.8755, 2.027632], [1.293975, 1.581525, 4.258026], [4.169475, 1.293975, 3.8525], [1.581525, 4.457025, 4.258026], [4.457025, 4.169475, 3.8525], [-0.28755, 0.0, 6.082895], [3.16305, 2.8755, 6.082895], [0.0, 0.0, 0.0], [2.8755, 2.8755, 0.0], [0.0, 0.0, 4.055263], [2.8755, 2.8755, 4.055263], [2.8755, 0.0, 2.027632], [0.0, 2.8755, 2.027632], [2.8755, 0.0, 6.082895], [0.0, 2.8755, 6.082895]]}, "structure_after_relaxing_A": {"symbols": ["O", "O", "O", "O", "O", "O", "O", "O", "O", "O", "O", "O", "Sn", "Sn", "Sn", "Sn", "Sr", "Pb", "Sr", "Pb"], "cell": [[5.751, 0.0, 0.0], [0.0, 5.751, 0.0], [0.0, 0.0, 8.10173]], "positions": [[1.295912, 1.578645, 7.786579], [4.126523, 1.255248, 0.261381], [1.624477, 4.495752, 7.840349], [4.455088, 4.172355, 0.31515], [0.385137, 0.062744, 2.025432], [2.497016, 2.923817, 2.025432], [1.295912, 1.578645, 4.366015], [4.126523, 1.255248, 3.789484], [1.624477, 4.495752, 4.312246], [4.455088, 4.172355, 3.735714], [5.365863, -0.062744, 6.076297], [3.253984, 2.827183, 6.076297], [0.0, -0.0, -0.0], [2.8755, 2.8755, -0.0], [0.0, -0.0, 4.050865], [2.8755, 2.8755, 4.050865], [2.901064, -0.130455, 2.025432], [-0.049353, 2.781531, 2.025432], [2.849936, 0.130455, 6.076297], [0.049353, 2.969469, 6.076297]]}}], "superlattice": {"thicknesses_A": {"PbHf₀.₇₅Ti₀.₂₅O₃": 22.4, "Sr₀.₅Pb₀.₅SnO₃": 26.3}, "atoms_held": [1, 3, 6, 8, 11, 14, 17, 20, 23, 26, 29, 31, 34, 36, 39, 42, 45, 48, 51, 53, 56, 59, 63, 66, 70, 73, 76, 79, 82, 85, 89, 92, 95, 98, 102, 105, 108, 111, 115, 118], "structure_before_relaxing_A": {"symbols": ["O", "O", "O", "O", "O", "O", "O", "O", "O", "O", "O", "O", "O", "O", "O", "O", "O", "O", "O", "O", "O", "O", "O", "O", "O", "O", "O", "O", "O", "O", "O", "O", "O", "Hf", "Hf", "Hf", "Hf", "Hf", "Hf", "Hf", "Hf", "Ti", "Ti", "Ti", "Pb", "Pb", "Pb", "Pb", "Pb", "Pb", "Pb", "Pb", "Pb", "Pb", "Pb", "O", "O", "O", "O", "O", "O", "O", "O", "O", "O", "O", "O", "O", "O", "O", "O", "O", "O", "O", "O", "O", "O", "O", "O", "O", "O", "O", "O", "O", "O", "O", "O", "O", "O", "O", "O", "O", "O", "O", "Sn", "Sn", "Sn", "Sn", "Sn", "Sn", "Sn", "Sn", "Sn", "Sn", "Sn", "Sn", "Sn", "Sr", "Sr", "Sr", "Pb", "Pb", "Pb", "Sr", "Sr", "Sr", "Sr", "Pb", "Pb", "Pb"], "cell": [[5.751, 0.0, 0.0], [0.0, 5.751, 0.0], [0.01471, -0.066355, 48.744759]], "positions": [[1.187731, 1.638205, 48.535346], [1.17837, 1.680431, 7.941182], [1.183719, 1.656302, 16.091777], [4.053349, 1.151699, 8.361621], [4.058698, 1.12757, 16.512216], [1.71771, 4.508818, 48.533733], [1.708349, 4.551044, 7.939569], [1.713698, 4.526915, 16.090164], [4.583328, 4.022312, 8.360008], [4.588677, 3.998183, 16.510603], [0.310258, 0.006513, 2.04243], [0.315607, 5.733384, 10.193025], [0.320956, 5.709255, 18.34362], [2.594475, 2.88615, 2.098539], [2.599824, 2.862021, 10.249134], [2.605173, 2.837892, 18.399729], [1.452171, 1.491765, 4.281784], [1.45752, 1.467636, 12.432379], [1.462869, 1.443507, 20.582974], [4.247033, 1.437915, 3.866961], [4.252382, 1.413786, 12.017556], [4.257731, 1.389657, 20.168151], [1.509316, 4.288956, 4.283634], [1.514665, 4.264827, 12.434229], [1.520014, 4.240698, 20.584824], [4.304178, 4.235107, 3.868811], [4.309527, 4.210978, 12.019406], [4.314876, 4.186849, 20.170001], [5.44609, 5.720358, 6.108165], [5.451439, 5.696229, 14.25876], [3.161873, 2.840721, 6.052056], [3.167222, 2.816592, 14.202651], [3.172571, 2.792463, 22.353246], [0.0, -0.0, 0.0], [0.005349, 5.726871, 8.150595], [0.010698, 5.702742, 16.30119], [2.880849, 2.851371, 8.150595], [2.886198, 2.827242, 16.30119], [0.002674, 5.738936, 4.075297], [0.008023, 5.714807, 12.225892], [0.013372, 5.690678, 20.376487], [2.878174, 2.863436, 4.075297], [2.883523, 2.839307, 12.225892], [2.888872, 2.815178, 20.376487], [2.877705, 5.72081, 2.097233], [2.883054, 5.696681, 10.247828], [2.888403, 5.672552, 18.398423], [5.74698, 2.852731, 2.098021], [5.752329, 2.828602, 10.248616], [0.006678, 2.804473, 18.399211], [2.878644, 0.006061, 6.053362], [2.883993, -0.018068, 14.203957], [0.009369, 2.874141, 6.052574], [0.014718, 2.850012, 14.203169], [0.020067, 2.825883, 22.353764], [1.310622, 1.51229, 24.124418], [1.310622, 1.51229, 32.226148], [1.310622, 1.51229, 40.327878], [4.141233, 1.188893, 24.70095], [4.141233, 1.188893, 32.80268], [4.141233, 1.188893, 40.90441], [4.126523, 1.255248, 0.261381], [1.639187, 4.429397, 24.178188], [1.639187, 4.429397, 32.279918], [1.639187, 4.429397, 40.381648], [4.469798, 4.106, 24.754719], [4.469798, 4.106, 32.856449], [4.469798, 4.106, 40.958179], [4.455088, 4.172355, 0.31515], [0.399847, -0.003611, 26.465001], [0.399847, -0.003611, 34.566731], [0.399847, -0.003611, 42.668461], [2.511726, 2.857462, 26.465001], [2.511726, 2.857462, 34.566731], [2.511726, 2.857462, 42.668461], [1.310622, 1.51229, 28.805584], [1.310622, 1.51229, 36.907314], [1.310622, 1.51229, 45.009044], [4.141233, 1.188893, 28.229053], [4.141233, 1.188893, 36.330783], [4.141233, 1.188893, 44.432513], [1.639187, 4.429397, 28.751815], [1.639187, 4.429397, 36.853545], [1.639187, 4.429397, 44.955275], [4.469798, 4.106, 28.175283], [4.469798, 4.106, 36.277013], [4.469798, 4.106, 44.378743], [5.380573, 5.621901, 22.414136], [5.380573, 5.621901, 30.515866], [5.380573, 5.621901, 38.617596], [5.380573, 5.621901, 46.719326], [3.268694, 2.760828, 30.515866], [3.268694, 2.760828, 38.617596], [3.268694, 2.760828, 46.719326], [0.01471, 5.684645, 24.439569], [0.01471, 5.684645, 32.541299], [0.01471, 5.684645, 40.643029], [2.89021, 2.809145, 24.439569], [2.89021, 2.809145, 32.541299], [2.89021, 2.809145, 40.643029], [2.8755, 2.8755, 0.0], [0.01471, 5.684645, 28.490434], [0.01471, 5.684645, 36.592164], [0.01471, 5.684645, 44.693894], [2.89021, 2.809145, 28.490434], [2.89021, 2.809145, 36.592164], [2.89021, 2.809145, 44.693894], [2.915774, 5.55419, 26.465001], [2.915774, 5.55419, 34.566731], [2.915774, 5.55419, 42.668461], [5.716357, 2.715176, 26.465001], [5.716357, 2.715176, 34.566731], [5.716357, 2.715176, 42.668461], [2.864646, 0.0641, 22.414136], [2.864646, 0.0641, 30.515866], [2.864646, 0.0641, 38.617596], [2.864646, 0.0641, 46.719326], [0.064063, 2.903114, 30.515866], [0.064063, 2.903114, 38.617596], [0.064063, 2.903114, 46.719326]]}, "structure_after_relaxing_A": {"symbols": ["O", "O", "O", "O", "O", "O", "O", "O", "O", "O", "O", "O", "O", "O", "O", "O", "O", "O", "O", "O", "O", "O", "O", "O", "O", "O", "O", "O", "O", "O", "O", "O", "O", "Hf", "Hf", "Hf", "Hf", "Hf", "Hf", "Hf", "Hf", "Ti", "Ti", "Ti", "Pb", "Pb", "Pb", "Pb", "Pb", "Pb", "Pb", "Pb", "Pb", "Pb", "Pb", "O", "O", "O", "O", "O", "O", "O", "O", "O", "O", "O", "O", "O", "O", "O", "O", "O", "O", "O", "O", "O", "O", "O", "O", "O", "O", "O", "O", "O", "O", "O", "O", "O", "O", "O", "O", "O", "O", "O", "Sn", "Sn", "Sn", "Sn", "Sn", "Sn", "Sn", "Sn", "Sn", "Sn", "Sn", "Sn", "Sn", "Sr", "Sr", "Sr", "Pb", "Pb", "Pb", "Sr", "Sr", "Sr", "Sr", "Pb", "Pb", "Pb"], "cell": [[5.751, 0.0, 0.0], [0.0, 5.751, 0.0], [0.01471, -0.066355, 48.744759]], "positions": [[1.305956, 1.548974, 48.47783], [1.17837, 1.680431, 7.941182], [1.161909, 1.667904, 16.118479], [4.053349, 1.151699, 8.361621], [4.025153, 1.102524, 16.465821], [1.659272, 4.436168, 48.546602], [1.708349, 4.551044, 7.939569], [1.693442, 4.511887, 16.111959], [4.583328, 4.022312, 8.360008], [4.598271, 3.980165, 16.495174], [0.291261, 0.156677, 2.034278], [0.315607, 5.733384, 10.193025], [0.230658, 5.819462, 18.361501], [2.565327, 2.979548, 2.093949], [2.599824, 2.862021, 10.249134], [2.587344, 2.683592, 18.405591], [1.426562, 1.572744, 4.251502], [1.45752, 1.467636, 12.432379], [1.404734, 1.416197, 20.651127], [4.272311, 1.526486, 3.886123], [4.252382, 1.413786, 12.017556], [4.175617, 1.327759, 20.238755], [1.518405, 4.363872, 4.23931], [1.514665, 4.264827, 12.434229], [1.481472, 4.216355, 20.580822], [4.267517, 4.316577, 3.869877], [4.309527, 4.210978, 12.019406], [4.257119, 4.181266, 20.208311], [5.503544, 5.86656, 6.094065], [5.451439, 5.696229, 14.25876], [3.112352, 2.973086, 6.038884], [3.167222, 2.816592, 14.202651], [3.126213, 2.795633, 22.350154], [-0.005332, -0.006857, -0.014451], [0.005349, 5.726871, 8.150595], [0.004672, 5.687574, 16.306109], [2.880849, 2.851371, 8.150595], [2.904063, 2.846379, 16.296192], [-0.002543, 5.683756, 4.059571], [0.008023, 5.714807, 12.225892], [0.015175, 5.667922, 20.411383], [2.886439, 2.780904, 4.069773], [2.883523, 2.839307, 12.225892], [2.956178, 2.853291, 20.425519], [2.879922, 5.493434, 2.059051], [2.883054, 5.696681, 10.247828], [2.922731, 5.870821, 18.420306], [5.774993, 2.695662, 2.088963], [5.752329, 2.828602, 10.248616], [0.142907, 2.722564, 18.382717], [2.86587, -0.234311, 6.011462], [2.883993, -0.018068, 14.203957], [0.035167, 2.704527, 6.049097], [0.014718, 2.850012, 14.203169], [0.191325, 2.791957, 22.351308], [1.336237, 1.477151, 24.10074], [1.310622, 1.51229, 32.226148], [1.312317, 1.509748, 40.322612], [4.146942, 1.186307, 24.671877], [4.141233, 1.188893, 32.80268], [4.142727, 1.18892, 40.900538], [4.145457, 1.285839, 0.192386], [1.618328, 4.391469, 24.14607], [1.639187, 4.429397, 32.279918], [1.637534, 4.426582, 40.376729], [4.444523, 4.11015, 24.75645], [4.469798, 4.106, 32.856449], [4.468235, 4.10715, 40.95508], [4.452018, 4.170826, 0.27739], [0.399757, -0.015839, 26.454525], [0.399847, -0.003611, 34.566731], [0.402454, -0.006253, 42.657751], [2.508611, 2.841845, 26.450462], [2.511726, 2.857462, 34.566731], [2.512712, 2.855384, 42.662751], [1.303252, 1.512234, 28.796761], [1.310622, 1.51229, 36.907314], [1.302694, 1.521598, 45.000212], [4.135892, 1.176139, 28.220647], [4.141233, 1.188893, 36.330783], [4.136299, 1.182751, 44.432424], [1.644567, 4.429467, 28.740091], [1.639187, 4.429397, 36.853545], [1.660181, 4.446081, 44.937783], [4.477389, 4.092128, 28.165166], [4.469798, 4.106, 36.277013], [4.484385, 4.091178, 44.375055], [5.416168, 5.656037, 22.430534], [5.382177, 5.618373, 30.512078], [5.380573, 5.621901, 38.617596], [5.429377, 5.654874, 46.690855], [3.2658, 2.757723, 30.509725], [3.268694, 2.760828, 38.617596], [3.263381, 2.767926, 46.711346], [0.013408, 5.661024, 24.435434], [0.01471, 5.684645, 32.541299], [0.014867, 5.683865, 40.637046], [2.902967, 2.795635, 24.416112], [2.89021, 2.809145, 32.541299], [2.890047, 2.808121, 40.640205], [2.882602, 2.871658, 0.022572], [0.014166, 5.678584, 28.483917], [0.01471, 5.684645, 36.592164], [0.019249, 5.678497, 44.674268], [2.888977, 2.802855, 28.478274], [2.89021, 2.809145, 36.592164], [2.888881, 2.81118, 44.68854], [2.916921, 5.549427, 26.446672], [2.915774, 5.55419, 34.566731], [2.917272, 5.553033, 42.664595], [5.718011, 2.712356, 26.448751], [5.716357, 2.715176, 34.566731], [5.716676, 2.714418, 42.65925], [2.881551, 0.010828, 22.36131], [2.862861, 0.062526, 30.511078], [2.864646, 0.0641, 38.617596], [2.876892, 0.063662, 46.716236], [0.061586, 2.899621, 30.510654], [0.064063, 2.903114, 38.617596], [0.040805, 2.853204, 46.705218]]}}, "run_times": ["r²SCAN relaxation of a strained layer in the DFT code, 4 runs (20 atoms): 48 to 111 s each on 16 vCPUs (AMD EPYC, Intel Xeon).", "r²SCAN bands and permittivity of a strained layer in the DFT code, 2 runs (20 atoms): 166 to 233 s each on 16 vCPUs (AMD EPYC, Intel Xeon).", "r²SCAN, HSE06, dielectric-dependent hybrid and spin–orbit levels of a strained layer in the DFT code, 2 runs (20 atoms): 213 to 235 s each on 16 vCPUs (AMD EPYC, Intel Xeon).", "r²SCAN relaxation of the superlattice (120 atoms): 493 s on 16 vCPUs (AMD EPYC)."]}